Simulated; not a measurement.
{"formula": "GaS", "space_group": "P6_3/mmc", "property": "sound speeds, the Debye temperature, and rough estimates of the thermal conductivity", "method": {"name": "Christoffel's equation for sound, starting from the crystal as relaxed in RPBE", "program": "dft", "in_general": "The elastic constants, from strained cells in the ground state's own method, give the speeds and the Debye temperature. Cahill's model gives the conductivity of a glass, and Slack's formula a rough one for the crystal, with no scattering calculated and the anharmonicity guessed from Poisson's ratio. In our test on 51 measured crystals, with r²SCAN's elastic constants, Slack's was typically off by a factor of 2.6, either way. The ground state's own program gives the stresses. Our own scripts fit the elastic constants to them, and apply the published formulas."}, "caution": "Some of these results are doubtful; see the notes after them.", "structure": {"cell": {"a": 3.676, "c": 19.245}, "sites": [["Ga", "4f", "1/3", "2/3", 0.1851], ["S", "4f", "1/3", "2/3", 0.629]], "relaxed_in": "RPBE", "starting_structure": "a measured one from the Crystallography Open Database"}, "values": {"longitudinal_sound_speed_of_a_polycrystal_in_km/s": null, "shear_sound_speed_of_a_polycrystal_in_km/s": null, "Debye_mean_of_the_sound_speeds_in_km/s": null, "highest_sound_speed_in_any_direction_in_km/s": null, "lowest_sound_speed_in_any_direction_in_km/s": null, "acoustic_impedance_of_a_polycrystal_in_MRayl": null, "Debye_temperature_from_the_elastic_constants_in_K": null, "least_lattice_thermal_conductivity_at_300_K_by_Cahill's_model_in_W/(m_K)": null, "lattice_thermal_conductivity_at_300_K_by_Slack's_formula_in_W/(m_K)": null}, "notes_on_the_results": {"notes": ["Sound, from the elastic constants by the DFT code's RPBE: there are no speeds to give.", "Elastic constants in GPa (atoms relaxed under strains of about 1%, x along a and y in the plane of a and b): C₁₁ = 79.7, C₁₂ = 17.5, C₁₃ = 0.5, C₃₃ = 1.8, C₄₄ = 0.2.", "Hill's mean would give a bulk modulus of 11.9 GPa and a shear modulus of 8.1 GPa. Those may be far off, and don't count as results, since the strain ε₄ costs too little to tell whether the crystal is mechanically stable."], "on_the_method": {"caveats": ["Its layers, chains or molecules are all but unbound in this functional, so its volume probably depends on where the relaxation stopped."]}}, "run_times": {"this_calculation": ["RPBE relaxation in a fixed cell for the elastic constants, 5 runs (8 atoms, 128 k-points): from 3 s (1 step) to 29 s (5 steps) on 4 vCPUs (Intel Xeon), summing to 75 s."]}}